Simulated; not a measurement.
{"formula": "MgCN2", "space_group": "R-3m", "property": "point defect", "of": {"defect": "Cu on Mg's site"}, "method": {"name": "r²SCAN supercell at one k-point, searched from several starting structures in PBEsol, corrected for its size, and set against HSE06's band edges", "program": "VASP 6.6.1, with our DFT code for the band edges and the permittivity, and pydefect 0.10.1 for the correction", "known_error": "Twenty-four acceptors' levels were 0.26 eV from measured ones on average, and mostly too deep; formation energies were 0.5 eV off for Schottky and Frenkel pairs, nearly all in halides, and a like calculation of neutral oxygen vacancies was 0.8 eV off."}, "notes": ["Charges from +3 to −3 were calculated, in a supercell of 60 atoms whose images lie 9.5 Å apart. There, at one mean-value k-point, away from Γ, VASP relaxed 19 defect structures with PBEsol, and then, with r²SCAN, the best at each charge that the defect held. A relaxation stops, often at its first step in the second functional, once it is predicted to gain under 4 meV more in the first or 8 meV in the second, and that gain is counted. One that runs out of steps may have up to 50 meV left. The size correction (after Kumagai and Oba) uses a static permittivity of 6.1 to 12.1 by axis.", "The remaining notes are on the crystal's structure and ground state.", "The gap in r²SCAN is typically 20 to 30% too narrow, by our tests."], "caution": "Some of these results are doubtful; see the notes after them.", "values": {"host_band_gap_eV": 5.08, "stable_charges": [1, 0, -1, -3], "transition_levels": [{"charges": "+1/0", "above_valence_band_eV": 0.72, "below_conduction_band_eV": 4.36}, {"charges": "0/-1", "above_valence_band_eV": 2.28, "below_conduction_band_eV": 2.81}, {"charges": "-1/-3", "above_valence_band_eV": 4.59, "below_conduction_band_eV": 0.49}], "formation_energy_with_fermi_level_at_valence_band_top_eV": {"+1": 2.87, "0": 3.59, "-1": 5.87, "-3": 15.06}, "formation_energy_with_fermi_level_in_mid_gap_eV": 3.33, "growth_for_these_energies": {"favours_the_defect": "most", "chemical_potentials_from_elements_at_0_K_eV": {"Cu": 0.0, "Mg": -0.95}, "in_equilibrium_with": ["elemental C", "elemental Cu", "N₂ gas at 1000 K and 1 bar"]}, "unpaired_electrons": {"+1": 2, "0": 1, "-1": 0, "-3": 0}, "capture_of_a_carrier": {"charge_before": 0, "captures": "electron", "zero_phonon_line_eV": 2.8, "relaxation_energy_eV": 0.78, "mean_phonon_energy_meV": 92, "huang_rhys_factor": 8.5, "classical_barrier_to_nonradiative_capture_eV": 1.31, "emission_peak_if_radiative_eV": 2.02, "emission_width_at_300_K_eV": 0.65}}, "structure": {"cell": {"a": 3.264, "c": 14.125}, "sites": [["Mg", "3a", 0, 0, 0], ["C", "3b", 0, 0, 0.5], ["N", "6c", 0, 0, 0.4134]], "relaxed_in": "r²SCAN", "starting_structure": "a calculated one from the Materials Project"}, "ground_state": {"method": "r²SCAN", "program": "our DFT code", "energy_above_hull_meV_per_atom": 0, "magnetic_order": "none"}, "notes_on_the_results": {"notes": ["Aligned by the mean electrostatic potential, HSE06's valence-band top lies 0.53 eV below r²SCAN's, and its conduction-band bottom 0.26 eV above r²SCAN's, whose gap is 4.29 eV with the supercell's settings. Unless it is said below, a deep level stays put while those edges move, so its depth changes by that edge's shift.", "The level (−1/−3) takes more than one electron at once (negative U), and there the charge −2 lies 1.65 eV higher.", "At a charge of −1, it has 6 N at 2.24 to 2.31 Å, where Mg had 6 N at 2.20 Å. At a charge of 0, with one unpaired electron and 62% of the atoms' spin on one Cu, it has 6 N at 2.09 to 2.40 Å, where Mg had 6 N at 2.20 Å. At a charge of +1, with two unpaired electrons and 41% of the atoms' spin on one Cu, it has 6 N at 2.12 Å, where Mg had 6 N at 2.20 Å. At a charge of −3, it has 2 N at 1.84 to 1.94 Å, where Mg had 6 N at 2.20 Å, and lies 1.1 Å off the site, and 2 C atoms have moved 0.7 to 0.8 Å off their sites.", "At a charge of 0 the defect can capture an electron from the conduction-band bottom, which frees 2.80 eV. The atoms then move, by 1.9 amu^½ Å in mass-weighted distance, and give 0.78 eV to phonons, so the emission peaks at 2.02 eV. Of that relaxation, 0.40 eV is the correction for the cell's size, mostly for the ions' polarisation beyond it. The motion and its forces are only those within the cell. By the forces that set off that motion, the phonons' mean energy is 92 meV, and so the Huang–Rhys factor is 8.5. That makes the band 0.63 eV wide at half its height in the cold, and 0.65 eV at 300 K. The two states' parabolas cross 1.3 eV up, which is the classical barrier to capture without light. Any error in HSE06's gap passes into these energies. Stiff modes rule the phonons' mean energy, so the Huang–Rhys factor is a lower bound. The electron is taken from its band's edge, though by this method it first traps itself in this crystal, by 0.82 eV, which would lower the zero-phonon line by as much. In our tests in GaN, this method's emission peaks were 0.15 to 0.9 eV too low.", "Where Cu has a partly filled d or f shell, its levels are less sure, since r²SCAN misplaces such a shell. Not every starting structure settled in the search for a distortion that traps a hole at a charge of −3, so a lower state at a charge of −2 may have been missed.", "These further numbers aren't settled. At a charge of −2 the search for a trapped hole found one that is bound by 3.29 eV, but its level reached the gap's other edge, where this method can't follow it.", "These numbers aren't settled, and are only for information. With the Fermi level at the valence-band top, the formation energy came out at 3.94 eV at a charge of +3.", "With the Fermi level at the valence-band top, the formation energy is 12.12 eV at a charge of −2. By these runs that charge is never stable.", "N₂ is taken as no richer than at 1000 K and 1 bar, and all else is at 0 K. With the Fermi level less than 0.06 eV below the conduction-band bottom its energy is below zero, so it would form until it had pushed the Fermi level back.", "By this method, the last electron at a charge of −3 is bound hardly more deeply, if at all, than one that traps itself in the perfect crystal, which gains 0.82 eV with its self-interaction avoided. So it may belong or pass to the host, and that charge may not be stable. Each charge's spin was chosen in PBEsol, at a k-point that splits degenerate levels, so a higher one may be the true one. Only the nearest neighbours are listed, so longer bonds may be left out. HSE06 often makes so wide a gap too narrow, by a few tenths of an eV or, in the widest, by over 2 eV, so levels may lie further from one edge or both than is given, and one just inside the true gap may be missed. The edges' error also passes into the formation energies of charged states, and of those with a shallow or localised carrier.", "The remaining notes are on the crystal's structure and ground state.", "Learned potentials relaxed some other structures of this formula and put them higher, and DFT didn't calculate them, so one may still be lower."]}, "run_times": {"this_property": ["Our DFT code, r²SCAN single point (4 atoms, 196 k-points): 2 s on 4 vCPUs (AMD EPYC).", "Our DFT code, HSE06 single point with band energies (4 atoms, 108 k-points, bands at 3 k-points): 5 s on 16 vCPUs (AMD EPYC).", "Our DFT code, r²SCAN single point with band energies (4 atoms, 392 k-points, bands at 4 k-points): 2 s on 4 vCPUs (AMD EPYC).", "Our DFT code, r²SCAN DFPT Γ-point phonons, permittivity and Born charges with their ground state (4 atoms, 196 k-points, 196-point k-mesh for the density and further k-points of its own for the field's response): 5 s on 4 vCPUs (AMD EPYC).", "pydefect, finite-size charge corrections, 31 runs: 1 to 5 s each on 4 vCPUs (AMD EPYC), summing to 71 s.", "Its runs, timed or not, include those on the perfect crystal, and any on an element, but not those behind its hull of competing phases."]}}